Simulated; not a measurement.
{"title": "A matched pair for the selective deposition of Mo: MoCl₅, with OctSH as the inhibitor, on W(110) and on Si₃N₄", "precursor": "MoCl₅ [molybdenum pentachloride]", "inhibitor": "OctSH [1-octanethiol]", "co-reactant": "H₂ [hydrogen]", "series": ["Selective deposition: each precursor, after OctSH [1-octanethiol], on two surfaces. The first is bare W(110), and the second is amorphous Si₃N₄ with 4.3 NH₂ and 4.3 NH per nm²", "Selective deposition: MoCl₅ [molybdenum pentachloride], after each inhibitor, on two surfaces. The first is bare W(110), and the second is amorphous Si₃N₄ with 4.3 NH₂ and 4.3 NH per nm²"], "method": "Plane-wave PAW DFT, on periodic slabs. Learned potentials quenched any glass and proposed the poses and paths, and r²SCAN+rVV10 refined the lowest, so it gives the structures, bond lengths and charges. The other functionals' energies are single points on those structures, with hybrids only where the slab has a gap. A lower pose or path may exist, and only a few sorts of first reaction were searched. On a layer those were up to three sorts at what is left of the surface, and one attack on the inhibitor.", "known_errors": "Such calculations failed our test of whether they predict a measured selectivity. A kinetic rule, which we fixed beforehand, turned their energies into a call of growth on one surface, on the other, or with no selectivity. It was right for 22 of 50 published cases (44%), where always saying “no selectivity” is right for 25. Of the 25 selective cases it got 6 and had 3 backwards, and it called 9 of the other 25 selective. Where all the functionals agreed it was right for 19 of 38. On 24 further cases it got 11, as does that same guess. This tests the slabs, the energies and that rule together, and says nothing of any one energy's accuracy. The simpler comparisons of rates that are given here weren't tested themselves, and neither they nor the methods' agreement should be read as a forecast of whether or where a film grows. Each surface is one small, ideal patch, which is taken to stay as it is. A rate is that of the most reactive site that was found, however scarce, so a face with few such sites can seem as reactive as one with many. Steps, grain boundaries, dirt, later reactions, the precursor's decomposition in the gas and the growth of nuclei are left out, so a ratio of first steps' rates isn't a film's selectivity. This method's transition states missed our check against measurements: r²SCAN+rVV10 put 18 of 19, mostly of small molecules on silicon and metals, lower against the gas than experiments do, and was off by 0.38 eV on average (76% of their mean size, or 3.7 decades in a rate at 250 °C), and rev-vdW-DF2 by 0.30 eV (59%). A second check judged r²SCAN+rVV10's mean errors by pass marks that we fixed beforehand. Its measurements are mostly of small molecules, and its desorptions mostly of weakly bound ones, near 200 K. The 55 free-energy barriers to desorption from metals were 22% off, mostly too high, which passes, but is no better than guessing one value for all (rev-vdW-DF2 was 30% off, mostly too low, and misses). Without Au and Ag r²SCAN+rVV10's error is 32%, which would miss. The 31 on bare oxides and graphite were 18% off, which passes (rev-vdW-DF2 was 29% off, and misses). The 20 prefactors of desorption were 1.5 decades off, mostly too high, which only just passes, but is no better than guessing one value for all. The 16 free-energy barriers to a first reaction on metals were 26% off, mostly too low, which misses (rev-vdW-DF2 was 26% off, mostly too low, and misses). The 14 free-energy barriers to a layer's decomposition on metals were 51% off, mostly too high, which misses, and is no better than guessing one value for all (rev-vdW-DF2 was 50% off, and misses). The worst was four times too high, in a perfect layer that left its fragments no free site, and 3 more layers gave no value. The 10 chances that a precursor reacts at a collision were 4.2 decades off, too high in 8, which misses, and is no better than guessing one value for all (rev-vdW-DF2 was 4.0 decades off, too high in 8, and misses). About half of those references are our estimates from the dose that saturates a face, whereas the calculation is for its best site. The 12 chances that H₂ or CH₄ reacts at a collision with a metal were 1.6 decades off, too high in 12, which passes (rev-vdW-DF2 was 1.0 decades off, too high in 10, and passes). The 43 full layers' densities were 27% off, which misses. On metals the outcome was right for 42 of 43 molecules that react on heating, and 18 of 27 that leave whole, which misses. Another 5 of its slowest cases hadn't ended. No rate was checked for a precursor of Mo, Ru or Hf, on a native oxide, or for any precursor on a layer. The Si₃N₄ slab isn't in its lowest form. The values here count from the slab as it was prepared, unless they say otherwise.", "definitions": "Energies are electronic ones, in eV, with no zero-point term. A binding energy, a top and a reaction energy count from the surface and the molecule apart, and are negative where they lie lower. A reaction's top is its highest saddle, or what stands in for one, and its products may lie higher still. Its barrier is that top above the whole molecule's bound state, as it's given. No barrier was searched between that state and the gas or a path's start, so the desorption barrier is taken as the binding's size. A reaction's values are those of the site where its path was followed, and its product may lie lower at another. A table of the fastest reaction's rates takes each method's own fastest at each temperature. But on a layer each reaction's way in from the gas was followed too, and gives the top where it's the harder step. A layer's loss counts from the intact layer, with any co-reactant apart. It's that of one of the better-held molecules, so a weaker one may go sooner, and the last ones later. A method that has no value for it is given r²SCAN+rVV10's in the fates. Those and the uptakes are a freshly dosed layer's, before any co-reactant. A star marks what is bound to the surface, and ·H a molecule or ligand that has taken up a hydrogen.", "rates": {"about": "Rates are by transition-state theory, from each named method's energies on r²SCAN+rVV10's structures, with a value for each temperature. The spread is the range of the methods' logarithms. rev-vdW-DF2 and optB88-vdW are close kin, so their agreement shows little. Gases are ideal, with their translation, rigid rotation, symmetry number and spin. Calculated vibrations are r²SCAN+rVV10's harmonic ones, of the whole molecule and of the surface's light atoms that it engages. A small imaginary one counts as real, and any under 50 cm⁻¹ is raised to that. Estimated vibrations come from a rule of ours, which turns a gas's rigid motions into soft vibrations and is fitted to calculated ones, so their prefactors are only typical ones. On 919 calculated states, most of them outside that fit, it misses the free energy's thermal part by 12% on average (about 13-fold in a rate at 280 °C), and by far more with bulky ligands, so it's shifted to match a like calculated state where there is one. Every site is taken to cover 0.2 nm², to match the calculated one, to ignore its neighbours and to trap each molecule that strikes it while it's empty. Desorption follows from that by detailed balance. “At once” marks a constant over kT/h, about 10¹³ s⁻¹, where this theory fails and no spread is given. A reaction's rate is how fast an unreacted site is converted for good, if that were its only reaction. A product can fall back until its by-product leaves, or until a further step uses it up, which is assumed to take a second. Only the time that a site spends unreacted is counted, so a rate can exceed that step's. A layer's group that leaves as a molecule counts as lost only once it's in the gas. An H atom that splits off an arriving molecule on a metal is assumed not to return. The rate includes the wait for a molecule, so it can't exceed the collisions, and methods that all reach that limit may still differ on the barrier. Tunnelling, other conformers and a weakly bound molecule's free gliding are left out, so the spread isn't the whole error. These are single steps on an ideal face, and not rates of growth.", "celsius": [250, 400, 550], "pressures_Pa": {"inhibitor": 100, "co-reactant": 100}}, "surfaces": {"W(110)": {"is": "bare W(110)", "work_function_eV": {"r²SCAN+rVV10": 4.99}}, "Si₃N₄": {"is": "amorphous Si₃N₄ with 4.3 NH₂ and 4.3 NH per nm²", "note": "This is one patch of 1.2 nm² of one glass, whose sites differ from each other and from other patches'. Its top has tetrahedra that share an edge, which may be unusually reactive.", "slab's_band_edges_from_the_vacuum_eV": {"r²SCAN+rVV10": {"highest_filled": -4.53, "lowest_empty": -0.76}, "HSE06-D3(BJ)": {"highest_filled": -5.15, "lowest_empty": -0.75}}}}, "precursor_on_the_clean_surfaces": {"W(110)": {"doubts": ["Some of these results are doubtful; see the notes after them."], "whole_molecule": {"held_by": "4 bonds between its Mo and the face's W and 6 bonds between its Cl and the face's W", "shortest_distances_Å": {"its Mo to the face's W": 2.74, "its Cl to the face's W": 2.42}, "its_most_stretched_bond": "Mo–Cl, by 18%", "bader_charge_of_the_bound_molecule_e": -1.73, "binding_energy_eV": {"r²SCAN+rVV10": -6.79, "rev-vdW-DF2": -6.19, "optB88-vdW": -6.05, "spread": "0.74 eV (11%)"}, "vibrations": "calculated", "desorption": {"log10_prefactor_per_second_at_400_C": 18.0, "log10_rate_constant_per_second": {"r²SCAN+rVV10": [-46.1, -31.8, -22.7], "rev-vdW-DF2": [-40.3, -27.3, -19.1], "optB88-vdW": [-39.0, -26.3, -18.2], "spread": [7.1, 5.5, 4.5]}}}, "fastest_reaction_by_r²SCAN+rVV10_at_400_C": {"equation": "MoCl₅ → MoCl₄* + Cl*", "doubts": ["Some of these results are doubtful; see the notes after them."], "sort": "scission of its Mo–Cl bond", "lengths_at_its_top_Å": {"Mo–Cl, parting": 2.69}, "bader_charge_of_the_gas's_atoms_at_its_end_e": -1.92, "vibrations": "calculated", "log10_prefactor_per_second_at_400_C": 12.5, "notes_on_the_results": {"doubts": ["By r²SCAN+rVV10 at 400 °C its product mostly falls back, so its rate rests on the assumed further step, and would be higher if that is quicker, as when its parts move apart on the metal or one of them desorbs."]}}, "notes_on_the_results": {"doubts": ["The search for poses also met a reacted state (MoCl₅ → MoCl₃* + Cl* + Cl*) at about -7.4 eV in r²SCAN+rVV10, below the bound molecule and every product on the surface that is given. No path to it is given, so the molecule may be held more firmly than these values and rates suggest."]}}, "Si₃N₄": {"cell": "1.16 nm², 105 atoms before the gas, 1×1 k-points and 510 eV", "doubts": ["Some of these results are doubtful; see the notes after them."], "whole_molecule": {"held_by": "1 bond between its Mo and the face's N and 2 hydrogen bonds between its Cl and the face's H", "shortest_distances_Å": {"its Mo to the face's N": 1.88, "its Cl to the face's H": 2.08}, "its_most_stretched_bond": "Mo–Cl, by 10%", "bader_charge_of_the_bound_molecule_e": -0.68, "binding_energy_eV": {"r²SCAN+rVV10": -2.49, "rev-vdW-DF2": -2.27, "optB88-vdW": -2.47, "HSE06-D3(BJ)": -2.83, "spread": "0.56 eV (22%)"}, "vibrations": "calculated", "desorption": {"log10_prefactor_per_second_at_400_C": 18.3, "log10_rate_constant_per_second": {"r²SCAN+rVV10": [-4.3, 0.8, 3.9], "rev-vdW-DF2": [-2.2, 2.4, 5.2], "optB88-vdW": [-4.1, 0.9, 4.1], "HSE06-D3(BJ)": [-7.5, -1.8]}}}, "fastest_reaction_by_r²SCAN+rVV10_at_400_C": {"equation": "N–H* + MoCl₅ → N–MoCl₄* + HCl", "sort": "exchange of its Cl with the face's N–H", "lengths_at_its_top_Å": {"N–H, parting": 3.25, "Mo–Cl, parting": 3.53, "Mo–N, forming": 1.92}, "vibrations": "calculated", "log10_prefactor_per_second_at_400_C": 12.4, "notes_on_the_results": {"doubts": ["At its path's end the HCl has given its proton to another atom, so its desorption energy includes its forming again."]}}, "other_reactions": [{"equation": "MoCl₅ → MoCl₅*, with new covalent bonds", "notes_on_the_results": {"doubts": ["At 400 °C its product mostly falls back."]}}], "notes_on_the_results": {"doubts": ["One of the face's protons moved to, or well towards, another atom under the bound molecule. The binding includes that, and no barrier to it was searched for."]}}}, "inhibitor_on_the_clean_surfaces": {"W(110)": {"cell": "1.48 nm², 84 atoms before the gas, 3×3 k-points and 510 eV", "whole_molecule": {"held_by": "2 bonds between its S and the face's W", "shortest_distances_Å": {"its S to the face's W": 2.42}, "bader_charge_of_the_bound_molecule_e": -0.31, "binding_energy_eV": {"r²SCAN+rVV10": -2.61, "rev-vdW-DF2": -2.27, "optB88-vdW": -2.3, "spread": "0.34 eV (13%)"}, "vibrations": "calculated", "desorption": {"log10_prefactor_per_second_at_400_C": 19.9, "log10_rate_constant_per_second": {"r²SCAN+rVV10": [-4.8, 0.7, 4.2], "rev-vdW-DF2": [3.3, 6.3], "optB88-vdW": [-1.8, 3.0, 6.1]}}}, "fastest_reaction_by_r²SCAN+rVV10_at_400_C": {"equation": "OctSH → C₈H₁₇S* + H*, by S–H scission", "doubts": ["Some of these results are doubtful; see the notes after them."], "sort": "scission of its S–H bond", "lengths_at_its_top_Å": {"S–H, parting": 1.43}, "bader_charge_of_the_gas's_atoms_at_its_end_e": -1.14, "vibrations": "calculated", "log10_prefactor_per_second_at_400_C": 12.7, "notes_on_the_results": {"doubts": ["On its path the molecule comes near its periodic image, so the values include that contact."]}}, "other_reactions": [{"equation": "OctSH → C₈H₁₇S* + H*", "doubts": ["Some of these results are doubtful; see the notes after them."], "notes_on_the_results": {"doubts": ["On its path the molecule comes near its periodic image, so the values include that contact.", "Its reaction energy is that of a lower form of the product, to which no way was calculated."]}}, {"equation": "OctSH → C₈H₁₇S* + H*, by C–H scission", "doubts": ["Some of these results are doubtful; see the notes after them."], "notes_on_the_results": {"doubts": ["On its path the molecule comes near its periodic image, so the values include that contact."]}}]}, "Si₃N₄": {"cell": "2.33 nm², 210 atoms before the gas, 1×1 k-points and 510 eV", "whole_molecule": {"held_by": "1 hydrogen bond between its H and the face's N and 1 hydrogen bond between its S and the face's H", "shortest_distances_Å": {"its H to the face's N": 2.0, "its S to the face's H": 2.45}, "bader_charge_of_the_bound_molecule_e": -0.05, "binding_energy_eV": {"r²SCAN+rVV10": -1.03, "rev-vdW-DF2": -0.96, "optB88-vdW": -1.23, "HSE06-D3(BJ)": -1.2, "ωB97M-V": -1.08, "spread": "0.27 eV (26%)"}, "vibrations": "calculated", "desorption": {"log10_prefactor_per_second_at_400_C": 19.1, "log10_rate_constant_per_second": {"r²SCAN+rVV10": [10.2, 12.2, "at once"], "rev-vdW-DF2": [11.0, 12.8, "at once"], "optB88-vdW": [8.4, 10.8, 12.3], "HSE06-D3(BJ)": [8.7, 11.0, 12.5], "ωB97M-V": [9.8, 11.9, 13.2], "spread": [2.6, 2.0, null]}}}, "fastest_reaction_by_r²SCAN+rVV10_at_400_C": {"equation": "NH₂* + OctSH → C₈H₁₇S* + NH₃", "sort": "condensation of its S–H with the face's N–H group", "lengths_at_its_top_Å": {"S–H, parting": 2.28, "H–N, forming": 1.03, "Si–S, forming": 2.82}, "reaction_energy_with_the_by_product_in_the_gas_eV": {"optB88-vdW": -0.61, "HSE06-D3(BJ)": -0.62, "ωB97M-V": -0.49}, "desorption_barrier_of_the_by_product_eV": {"r²SCAN+rVV10": 0.53, "rev-vdW-DF2": 0.5, "optB88-vdW": 0.55, "HSE06-D3(BJ)": 0.54, "ωB97M-V": 0.53, "spread": "0.05 eV (9%)"}, "vibrations": "calculated", "log10_prefactor_per_second_at_400_C": 11.8}, "other_reactions": [{"equation": "OctSH → C₈H₁₇S* + H*, by S–H scission, opening one of the face's Si–N bonds", "notes_on_the_results": {"doubts": ["At 400 °C its product mostly falls back."]}}]}}, "inhibitor_layers": {"W(110)": {"form": "a layer of C₈H₁₇S from OctSH, held by S–W bonds (OctSH → C₈H₁₇S* + ½ H₂)", "molecules_in_the_cell": 9, "molecules_per_nm2": 6.1, "height_Å": 13.2, "bonds_to_the_face": {"S–W": {"for_each_molecule": 3.0, "mean_Å": 2.59}}, "share_of_the_face_hidden_from_above": 0.99, "widest_opening_from_above_Å": 0.2, "widest_opening_with_one_missing_Å": 2.8, "energy_of_adding_the_first_eV": {"r²SCAN+rVV10": -3.28, "rev-vdW-DF2": -2.97, "optB88-vdW": -3.04, "spread": "0.31 eV (9%)"}, "loss_by_heat": {"equation": "C₈H₁₇S* → C₈H₁₇* + S*", "doubts": ["Some of these results are doubtful; see the notes after them."], "reaction_energy_eV": {"r²SCAN+rVV10": 0.29, "rev-vdW-DF2": 0.25, "optB88-vdW": 0.24, "spread": "0.05 eV (17%)"}, "vibrations": "calculated and estimated", "log10_rate_of_crossing_its_top_per_molecule_per_second": {"r²SCAN+rVV10": [6.6, 8.0, 9.0], "rev-vdW-DF2": [7.4, 8.7, 9.5], "optB88-vdW": [7.4, 8.7, 9.5], "spread": [0.8, 0.7, 0.5]}, "notes_on_the_results": {"doubts": ["By r²SCAN+rVV10 at 400 °C its product mostly falls back, so its rate of crossing is an upper limit on its decomposing by this path.", "In C₈H₁₇S* → C₈H₁₇* + S* nothing was followed to the gas. Its products lie where the path ended, which may be far above their lowest places. So the molecule may decompose nearly as fast as it crosses that top."]}}, "loss_by_H₂": {"equation": "C₈H₁₇S* + H₂ → OctSH + H*", "note": "In r²SCAN+rVV10 its top is crossed far faster than this, and the rate is set by the escape of what leaves.", "vibrations": "calculated", "notes_on_the_results": {"doubts": ["This is of H₂'s binding. No bound state of the whole molecule was found."]}}}, "Si₃N₄": {"form": "a layer of C₈H₁₇S from OctSH, held by S–Si bonds, in place of some of the face's NH₂ (OctSH + NH₂* → C₈H₁₇S* + NH₃)", "molecules_in_the_cell": 4, "molecules_per_nm2": 3.4, "height_Å": 8.1, "bonds_to_the_face": {"S–Si": {"for_each_molecule": 1.0, "mean_Å": 2.15}}, "share_of_the_face_hidden_from_above": 0.98, "widest_opening_from_above_Å": 0.9, "face's_protons_left_in_the_cell": {"N–H": 7}, "energy_of_adding_the_first_eV": {"r²SCAN+rVV10": -0.71, "rev-vdW-DF2": -0.7, "optB88-vdW": -0.92, "HSE06-D3(BJ)": -0.94, "ωB97M-V": -0.79, "spread": "0.24 eV (34%)"}, "notes_on_the_results": {"doubts": ["By r²SCAN+rVV10 this form wouldn't be taken up in 100 s at 100 Pa and then stay for a second, between 100 and 300 °C, so the layer may not form."]}}}, "precursor_on_a_full_layer": {"W(110)": {"note": "These take the layer as given, though r²SCAN+rVV10 doesn't show it to stay at 250 or 400 or 550 °C.", "cell": "1.48 nm², with 318 atoms in the slab and its layer, 2×2 k-points and a cutoff of 510 eV", "doubts": ["Some of these results are doubtful; see the notes after them."], "whole_molecule": {"held_by": "the charge that it has traded with the surface, with no bond or hydrogen bond, going by distances", "shortest_distances_Å": {"its Cl to an inhibitor's H": 2.84}, "height_of_its_Mo_above_the_undisturbed_layer's_highest_heavy_atom_Å": 3.7, "bader_charge_of_the_bound_molecule_e": -0.41, "binding_energy_eV": {"r²SCAN+rVV10": -0.92, "rev-vdW-DF2": -0.78, "optB88-vdW": -0.94, "spread": "0.16 eV (17%)"}, "vibrations": "estimated", "desorption": {"log10_prefactor_per_second_at_400_C": 16.8, "log10_rate_constant_per_second": {"r²SCAN+rVV10": [9.3, 11.0, 12.1], "rev-vdW-DF2": [10.7, 12.1, 12.9], "optB88-vdW": [9.2, 10.9, 12.0], "spread": [1.2, 0.9]}}}, "fastest_reaction_by_r²SCAN+rVV10_at_400_C": {"doubts": ["Its way in between the inhibitors wasn't followed all the way from the gas, and may have a higher point.", "Some of these results are doubtful; see the notes after them."], "sort": "an attack at the S that anchors the inhibitor, with a ligand going to the face's W", "reaction_energy_with_the_by_product_in_the_gas_eV": {"r²SCAN+rVV10": 0.88, "rev-vdW-DF2": 0.77, "optB88-vdW": 1.14, "spread": "0.37 eV (42%)"}, "vibrations": "estimated", "log10_prefactor_per_second_at_400_C": 11.4, "notes_on_the_results": {"doubts": ["A constrained structure stands in for its transition state, so its rate is rough.", "Its top is a structure with the precursor's bonds to the surface held as at the start of the learned potential's path, which was the highest point on its way in. That top, and so the barrier, are those of getting in between the inhibitors, and not of the change in bonds.", "The surface without what leaves was built afresh from the undisturbed layer, which gave a lower form than the search's own. No path to that form was searched.", "Other bonds changed too, or an inhibitor was pushed up, and the energies include that."]}}, "notes_on_the_results": {"doubts": ["The bound precursor is partly or wholly an ion, with no bond to the face or the layer. Such ions repel, so this binding holds only for about one to a cell, and doesn't show that they would fill the sites. No hybrid checked that transfer of charge, which semilocal functionals tend to overstate."]}}, "Si₃N₄": "It wasn't calculated, since this layer isn't shown to stay at any of these temperatures, by any of the methods."}, "precursor_on_a_layer_with_one_molecule_missing": {"W(110)": {"note": "These take the layer as given, though r²SCAN+rVV10 doesn't show it to stay at 250 or 400 or 550 °C.", "cell": "1.48 nm², with 292 atoms in the slab and its layer, 2×2 k-points and a cutoff of 510 eV", "doubts": ["Some of these results are doubtful; see the notes after them."], "not_searched": ["The products of scission of its Mo–Cl bond didn't keep their bonds as DFT relaxed them."], "whole_molecule": {"held_by": "the charge that it has traded with the surface, with no bond or hydrogen bond, going by distances", "shortest_distances_Å": {"its Cl to an inhibitor's H": 2.78}, "height_of_its_Mo_above_the_undisturbed_layer's_highest_heavy_atom_Å": 2.0, "bader_charge_of_the_bound_molecule_e": -0.5, "binding_energy_eV": {"r²SCAN+rVV10": -1.26, "rev-vdW-DF2": -0.99, "optB88-vdW": -1.2, "spread": "0.27 eV (21%)"}, "vibrations": "estimated", "desorption": {"log10_prefactor_per_second_at_400_C": 16.8, "log10_rate_constant_per_second": {"r²SCAN+rVV10": [6.0, 8.5], "rev-vdW-DF2": [8.7, 10.5, 11.7], "optB88-vdW": [6.7, 9.0, 10.4]}}}, "notes_on_the_results": {"doubts": ["The whole precursor binds more strongly once it has entered between the inhibitors, which is listed as a reaction.", "The bound precursor is partly or wholly an ion, with no bond to the face or the layer. Such ions repel, so this binding holds only for about one to a cell, and doesn't show that they would fill the sites. No hybrid checked that transfer of charge, which semilocal functionals tend to overstate."]}}, "Si₃N₄": "It wasn't calculated, since this layer isn't shown to stay at any of these temperatures, by any of the methods."}, "comparison": {"about": "These are calculated steps on ideal slabs, and no forecast of whether or where a film grows, even where the methods agree. A rule that we built on such steps called 22 of 50 published cases of selective deposition rightly (44%), where always saying “no selectivity” gets 25. What follows comes from the same states as the rates above. The precursor's uptake is how often an empty site gains it for at least a second. Where the bound molecule stays that long, every collision is assumed to count, less any that a calculated saddle before that state turns back. Otherwise it's the collisions times the chance of its likeliest reaction that leaves its central atom there. It has a range where a product can fall back or carry that atom off, or where the whole molecule, if it ignored its neighbours, would fill most sites but leaves within a second, as the further step that uses that state up takes a second or no time. Where r²SCAN+rVV10 has a by-product leave within that second, its calculated exit is the further step, and gives no range. By our own criterion the inhibitor stays where a lone molecule takes the layer's form within 100 s at 100 Pa, and then can't return to the gas within a second. A form that loses an H to a metal, or an acidic one to a bare metallic nitride's N or a metal's adsorbed O (whose hop to the metal is assumed), stays instead unless it's over 0.2 eV uphill in free energy, with that H adsorbed or gone as H₂ at 0.1 Pa, and always where we lack the H's energy. The layer is then taken to be complete, unless heat removes one of its molecules, or takes one over the top of a scission on a metal (other than a β hydrogen's), within a second, which may only thin it, and the precursor then has no rate. Nor has it where a form that wouldn't last crosses such a top, or loses one of two fragments other than H, sooner than it returns to the gas. Otherwise, where no form stays the surface is taken to be clean, though a few molecules may still break there, and where only another form does, whose layer wasn't calculated, the precursor has no rate. A layer is full by our own cut-off on what a further molecule gains, and a missing molecule's site is as it was before the inhibitor came. Further bonds, cross-links and reactions of a molecule's leftover ligands are left out, and only a few sorts of loss were searched. A form that has given off a by-product is assumed not to return, though on a hydroxylated oxide it might, by taking a neighbouring OH's proton.", "the_inhibitor's_fate": {"W(110)": {"r²SCAN+rVV10": ["thins or decomposes", "thins or decomposes", "thins or decomposes"], "rev-vdW-DF2": ["thins or decomposes", "thins or decomposes", "thins or decomposes"], "optB88-vdW": ["thins or decomposes", "thins or decomposes", "thins or decomposes"]}, "Si₃N₄": {"r²SCAN+rVV10": ["reacts too slowly to stay", "reacts too slowly to stay", "reacts too slowly to stay"], "rev-vdW-DF2": ["reacts too slowly to stay", "reacts too slowly to stay", "reacts too slowly to stay"], "optB88-vdW": ["reacts too slowly to stay", "reacts too slowly to stay", "reacts too slowly to stay"], "HSE06-D3(BJ)": ["reacts too slowly to stay", "reacts too slowly to stay", "reacts too slowly to stay"], "ωB97M-V": ["reacts too slowly to stay", "reacts too slowly to stay", "reacts too slowly to stay"]}}, "log10_of_the_precursor's_uptake_on_W(110)_over_that_on_Si₃N₄": {"without the inhibitor": {"r²SCAN+rVV10": [0.0, 0.1, 0.5], "rev-vdW-DF2": [0.0, 0.5, "0.4 to 1.4"], "optB88-vdW": [0.0, 0.0]}}, "at_400_C": {"the inhibitor": "By r²SCAN+rVV10, on W(110) the inhibitor thins or decomposes, and on Si₃N₄ it reacts too slowly to stay. On W(110) heat breaks up a better-held molecule of the layer in very roughly 10^-8 s (C₈H₁₇S* → C₈H₁₇* + S*, +0.3 eV), though its fragments may rejoin. What that leaves can differ from the calculated gap. On Si₃N₄ the inhibitor would react in about 10^3.9 s, so a longer dose or a slightly lower barrier would leave some of it.", "without the inhibitor": "By r²SCAN+rVV10, on W(110) the precursor binds by 6.8 eV and stays, and is assumed to be taken up at every collision, which is an upper limit, as any barrier on its way in is left out. On Si₃N₄ the precursor is taken up by reacting (N–H* + MoCl₅ → N–MoCl₄* + HCl), at about 10^4 s⁻¹. On Si₃N₄ that uptake is an empty site's, but most sites hold the whole molecule, and so react at about 10^2 s⁻¹. Its calculated uptake is within tenfold on the two by all 3 methods. It's over 1 s⁻¹ on both by all 3 methods."}}, "run_times": {"about": "Measured hours of all the calculations that this pair draws on, most of which other records share. A card is a GPU.", "programs": ["dft", "dft", "PET-MAD-S 1.6.0", "dft-python", "simple-dftd3 1.7"], "r²SCAN+rVV10": {"core_hours": 3534.54}, "rev-vdW-DF2": {"core_hours": 394.26}, "optB88-vdW": {"core_hours": 466.17}, "HSE06-D3(BJ)": {"core_hours": 49.65, "card_hours": 0.06}, "ωB97M-V": {"core_hours": 126.93, "card_hours": 0.01}, "searches, and other runs": {"core_hours": 1083.79, "card_hours": 0.31}}}